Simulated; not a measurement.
{"formula": "K2PuW3O12", "space_group": "R-3m", "property": "altermagnetism and spin splitting", "method": {"name": "r²SCAN+U (U = 1 eV on Pu and 3 eV on W)", "program": "dft", "known_error": "Its classing of a given order agreed with a second analysis for all 137 antiferromagnets in our tests, so it is as sure as the calculated order and structure."}, "notes": ["The values leave out spin–orbit coupling.", "The remaining notes are on the crystal's structure and ground state.", "The moments on plutonium are the spins alone, without the orbital moment, which opposes the spin and is usually as large or larger. The real moments on plutonium, and their order, may be quite different, or they may vanish.", "An order of f orbitals can distort a crystal far more here than it really does.", "With spin–orbit coupling a gap in r²SCAN+U is usually too narrow, so it needn't be nearer the real one than the gap without.", "r²SCAN+U can choose the wrong magnetic order, or give one to a crystal that really has none."], "caution": "The crystal's structure or ground state is in some doubt; see the notes after the results.", "values": {"is_altermagnet": false, "largest_spin_moment_within_a_sphere_μB": 3.52}, "structure": {"cell": {"a": 7.378, "c": 18.616}, "sites": [["K", "6c", 0, 0, 0.3441], ["Pu", "3a", 0, 0, 0], ["W", "9d", 0.5, 0, 0.5], ["O", "18h", 0.1207, 0.8793, 0.1784], ["O", "18h", 0.1442, 0.8558, 0.9336]], "relaxed_in": "r²SCAN+U (U = 1 eV on Pu and 3 eV on W)", "starting_structure": "a calculated one from the Alexandria database"}, "ground_state": {"method": "r²SCAN+U", "program": "dft", "energy_above_hull_meV_per_atom": 80, "magnetic_order": "antiferromagnetic"}, "notes_on_the_results": {"notes": ["In the calculated order, spins are parallel out to 7.38 Å, and opposed in all of the Pu–Pu pairs at 7.53 Å and in all at 10.54 Å. The real crystal's pattern can be another.", "It isn't an altermagnet, since a translation takes one spin's atoms to the other's, which makes the two spins' bands the same at every k-point. None of the orders that were searched is one.", "The remaining notes are on the crystal's structure and ground state.", "The spins lie 7.4 Å or more apart and hardly couple, so they would be paramagnetic at all but the lowest temperatures.", "An order of the f orbitals strains the crystal by up to 1.0% and shifts atoms by up to 0.10 Å, which is averaged out in the structure that is given.", "The ground state's band edges weren't searched for again with spin–orbit coupling, so its gap with that may be too wide."]}}